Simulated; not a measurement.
{"formula": "Zr4C2BiSb", "space_group": "P-6m2", "property": "optical response and colour of a metal", "method": {"name": "r²SCAN", "program": "dft", "known_error": "In our tests on 21 metals, its reflectance near 633 nm missed the measured one by 4 percentage points in the median, but by 19 to 28 in copper, TiN and AuAl₂, and in an earlier test by 38 in VN."}, "notes": ["The spectrum is that of independent particles, without local fields or spin–orbit coupling. The free electrons' damping isn't calculated, but taken as 0.1 eV. The transitions between bands are smeared by 0.1 eV, and their lifetimes, which would smooth peaks and dips, are left out.", "A reflectance is a flat surface's at normal incidence, and the colour is that of its mirror reflection in daylight. They and ε are means over polarisations. The film is free-standing and has that mean ε, and the sunlight is AM1.5G. The sphere is far smaller than the wavelength, and a value for a range is a mean over photon energy.", "The lowest plasmon is taken as the first energy at which ε₁ rises through zero with an ε₂ under 2, or under 5 if that zero is sharp. The strongest peak of energy loss can lie far higher. Over 8 eV ε₁ often grazes zero, so the plasmon can be many eV wide, and another zero could have counted. Its energy hasn't been tested against measurement."], "values": {"unscreened_plasma_energy_of_free_electrons_eV": 4.94, "least_unscreened_plasma_energy_over_polarisations_eV": 3.14, "polarisation_of_plasmon_and_onset": "across c", "lowest_plasmon_eV": 18.12, "interband_onset_eV": null, "reflectance_percent": {"450 nm": 44, "550 nm": 51, "633 nm": 52, "650 nm": 53}, "permittivity_at_633_nm": {"ε1": -2.3, "ε2": 15}, "interband_ε2": {"0.5 eV": 45, "0.75 eV": 35, "1 eV": 28, "1.25 eV": 24, "1.5 eV": 23, "2 eV": 15, "3 eV": 12, "5 eV": 11}, "plasmonic_quality_−ε1/ε2_at_633_nm": 0.15, "colour_CIELAB": {"L*": 76, "a*": -1, "b*": 6, "C*": 7}, "sunlight_absorbed_by_an_opaque_piece_percent": 43, "daylight_through_a_10_nm_film_percent": 31, "width_of_hyperbolic_range_eV": 0.0, "absorption_of_a_small_sphere_in_water_um2_per_um3": {"400 to 700 nm": 17, "700 to 1350 nm": 5.6}, "mean_interband_ε2_from_800_to_2500_nm": 30}, "structure": {"cell": {"a": 3.469, "c": 14.148}, "sites": [["Zr", "2g", 0, 0, 0.3412], ["Zr", "2h", "1/3", "2/3", 0.1705], ["C", "2i", "2/3", "1/3", 0.2546], ["Bi", "1a", 0, 0, 0], ["Sb", "1d", "1/3", "2/3", 0.5]], "relaxed_in": "r²SCAN", "starting_structure": "a calculated one from the Open Quantum Materials Database"}, "ground_state": {"method": "r²SCAN", "program": "dft", "energy_above_hull_meV_per_atom": 26, "magnetic_order": "none"}, "notes_on_the_results": {"notes": ["The free electrons' plasma energy is 4.94 eV (5.6 across c and 3.1 along c). The plasmon is given for light polarised across c, where the crystal conducts best. That polarisation's ε₁ first rises through zero at 2.66 eV, but with an ε₂ of 11 that is too damped to count as a plasmon. The lowest zero that is sharp, or has little loss, is the plasmon at 18.12 eV.", "Up to 8 eV, the mean ε₂ of the transitions between bands has a local peak of 13 at 4.6 eV. For light polarised across c, the ε₂ of the transitions between bands is already over 1 at 0.3 eV, the lowest energy that is looked at, so no onset is given. A clear window, in which it stays under 1 just above the plasmon, is looked for only where the plasmon lies under 5 eV.", "At 633 nm, by axis, ε is −5.0 + 17i across c and 2.9 + 12i along c. Depending on the polarisation, it reflects 58% across c and 41% along c, a contrast of 17 points.", "The absorption of a small sphere of it in water has no strong, clear peak between 0.5 and 5 eV, but rises to 49 μm² per μm³ by 5 eV. The sphere's plasmon needs ε₁ near −3.5 and a small ε₂.", "From 1.83 eV to 2.65 eV, ε₁ is negative for one polarisation and positive for another, and that is the widest of several such stretches. But to count as hyperbolic it has to be larger in size than ε₂ in both, and no such range is 0.05 eV wide. Within that stretch it comes nearest at 2.36 eV, where ε is −4.6 + 13i across c and 9.3 + 13i along c."]}, "run_times": {"this_property": ["r²SCAN single point with independent-particle optics (8 atoms, 441 k-points, 109 bands, k·p interpolation between the k-points): 70 s on 4 vCPUs (AMD EPYC)."]}}